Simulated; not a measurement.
{"formula": "FeAlW2O8", "space_group": "P-1", "property": "magnetic ordering temperature, exchange couplings and magnons", "method": {"name": "r²SCAN linear response, with a classical Monte Carlo", "program": "The DFT code and UppASD 6.0.2"}, "notes": ["The spins are turned slightly, with all the electrons free to relax, and the energy is mapped on E = −Σ J e·e over pairs of unit vectors, so a positive J favours parallel spins.", "The response leaves out the U with which the crystal was relaxed.", "The Curie–Weiss temperature is much rougher than an ordering temperature, and can have the wrong sign where couplings compete.", "A coupling's neighbours are the number of such pairs that an atom of its first site has, on average.", "An element's sites are numbered as they come in the structure.", "The values leave out spin–orbit coupling.", "The remaining notes are on the crystal's structure and ground state.", "The gap in r²SCAN+U may be too narrow, but a U on Mo or W can also open a gap in a crystal that is really a metal.", "The magnetic orders were compared without spin–orbit coupling, which is strong on W, and can change which is lowest.", "r²SCAN+U can choose the wrong magnetic order, or give one to a crystal that really has none.", "With a U, an order of the d orbitals can distort a crystal far more than it really does."], "caution": "Some of these results are doubtful; see the notes after them.", "structure": {"cell": {"a": 5.024, "b": 5.481, "c": 9.075, "alpha": 89.91, "beta": 89.42, "gamma": 88.92}, "sites": [["Fe", "2i", 0.2389, 0.3471, 0.249], ["Al", "2i", 0.2458, 0.3412, 0.7486], ["W", "2i", 0.2553, 0.8311, 0.4993], ["W", "2i", 0.2577, 0.8322, 0.0006], ["O", "2i", 0.0719, 0.6328, 0.1409], ["O", "2i", 0.088, 0.1213, 0.1088], ["O", "2i", 0.0944, 0.1162, 0.6129], ["O", "2i", 0.0965, 0.6059, 0.636], ["O", "2i", 0.3978, 0.6137, 0.8667], ["O", "2i", 0.4163, 0.1227, 0.8806], ["O", "2i", 0.4225, 0.1235, 0.3857], ["O", "2i", 0.4272, 0.6376, 0.3613]], "relaxed_in": "r²SCAN+U (U = 2.5 eV on Fe and 3 eV on W)", "starting_structure": "a calculated one from the Materials Project"}, "values": {"neel_temperature_K": 273, "mean_field_temperature_K": 431, "curie_weiss_temperature_K": 24, "model_keeps_the_order": true, "magnon_bandwidth_meV": 336, "fastest_magnon_speed_km_per_s": 19, "slowest_magnon_speed_km_per_s": 7.3, "mean_spins_with_what_they_induce_μB": {"Fe": 3.77, "W1": 0.56}, "chief_couplings": [{"pair": "W1–W1", "distance_Å": 3.11, "neighbours": 1, "spins": "parallel", "J_meV": 4.8}, {"pair": "W1–W1", "distance_Å": 3.14, "neighbours": 1, "spins": "parallel", "J_meV": 1.7}, {"pair": "Fe–W1", "distance_Å": 3.5, "neighbours": 1, "spins": "opposed", "J_meV": -38.9}, {"pair": "Fe–W1", "distance_Å": 3.5, "neighbours": 1, "spins": "parallel", "J_meV": 3.5}, {"pair": "Fe–W1", "distance_Å": 3.56, "neighbours": 1, "spins": "opposed", "J_meV": -24.5}, {"pair": "Fe–W1", "distance_Å": 3.62, "neighbours": 1, "spins": "opposed", "J_meV": -9.1}, {"pair": "Fe–Fe", "distance_Å": 5.02, "neighbours": 2, "spins": "parallel", "J_meV": 3.8}, {"pair": "Fe–Fe", "distance_Å": 5.39, "neighbours": 1, "spins": "parallel", "J_meV": 28.6}, {"pair": "Fe–Fe", "distance_Å": 5.39, "neighbours": 1, "spins": "opposed", "J_meV": 0.1}, {"pair": "Fe–Fe", "distance_Å": 9.58, "neighbours": 1, "spins": "opposed", "J_meV": -4.9}, {"pair": "Fe–Fe", "distance_Å": 9.58, "neighbours": 1, "spins": "opposed", "J_meV": -0.1}]}, "ground_state": {"method": "r²SCAN+U", "program": "dft", "energy_above_hull_meV_per_atom": 74, "magnetic_order": "antiferromagnetic"}, "notes_on_the_results": {"notes": ["In this calculation it is an insulator, with a gap of 0.15 eV. That is judged on a k-mesh, between whose points so narrow a gap may close. The moment on W2 (0.48 μB) counts as induced, and not as a spin. Induced moments are by Hirshfeld's partitioning.", "All of one atom's couplings add up to: Fe +129, W1 +89.0 meV. In such a sum each counts as positive where it favours this order. The model fades them out between 7 and 14 Å, and each sum is of the faded ones, though the chief couplings are given whole. In the model, parallel spins lie 81 meV per spin above this order, with the structure held.", "In the model this order is stable against every small turn, so no spiral, canting or other order lies lower.", "The magnons are from linear spin-wave theory without anisotropy. The highest magnons lie above this calculation's gap of about 0.15 eV, though the theory assumes that they lie far below the electrons' own excitations. So their bandwidth may be far too high.", "The response is on a k-mesh of 72 points, with a smearing of 0.05 eV. The DFT code warned that this smearing is too wide for a gap on that mesh, so the couplings may be far from those at 0 K.", "Moments on 4d and 5d elements, here W, often shrink when they're turned far, which this model leaves out.", "With the same couplings, quantum spins that all had one S would have mean-field and Curie–Weiss temperatures (S + 1)/S times as large as these classical ones. But the model's moments differ in size, and if the real spins do too, no such factor holds.", "For Cr, Mn, Fe and Ni, r²SCAN's couplings are usually too strong (judging by Alaei et al., arXiv:2504.15764). Classical spins order too low, which partly hides that in the temperature.", "The remaining notes are on the crystal's structure and ground state.", "The crystal's relaxation began in space group P2/c with 24 atoms in the primitive cell, and didn't keep that symmetry.", "A U works against bonds between atoms of Mo or W, and favours moments in their place. In this crystal, atoms of Mo or W have moments, and their polyhedra share edges or faces. Not all such neighbours really bond. But if these do, their moments, their couplings and the gap may be false, and a form with shorter bonds may be more stable. An oxide may also seem much more stable than it is: of 36 with such moments, the U lowered the energy above the hull in 28, and by over 100 meV per atom in 11."]}, "run_times": {"this_property": ["r²SCAN single point (48 atoms, 36 k-points, spin-polarised, light settings): 38 s on 16 vCPUs (AMD EPYC).", "r²SCAN single point with exchange couplings (48 atoms, 72 k-points, spin-polarised): 14 min on 16 vCPUs (Intel Xeon).", "UppASD, classical Heisenberg Monte Carlo temperature scan with the model's ground state and spin waves (8 spins and 720 couplings per cell, supercells of some thousands of spins): 2.2 min on 2 vCPUs (AMD EPYC).", "Together these used 4.0 vCPU-hours."]}}